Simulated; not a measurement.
{"material": "amorphous SiO₂/largely crystalline HfO₂ with an oxide layer of 50% Li and 50% Sn, at 3.6×10¹⁴ cations/cm²", "family": "thinner and thicker dipole layers between amorphous silica and largely crystalline hafnia", "design": {"dopant": "Sn", "codopant": "Li", "share": 50, "cations": 4}, "added_cations_1e14_per_cm2": {"Li": 1.81, "Sn": 1.81}, "method": "Learned potentials made this structure. NEP89 quenched the two films, and PET-MAD relaxed them, and then, with every mass set to 25 u, melted the middle of the stack at 5000 K, held it at 3200 K for 4.5 ps, cooled it to 1400 K in 9 ps and then to 100 K, and relaxed it. r²SCAN at 500 eV (PAW, Γ point, dipole correction) then relaxed it for up to 12 steps, towards 0.12 eV/Å. Atoms tagged 0 stayed where the potentials put them, and those tagged 2 moved as one body. The undoped stacks' and crystalline oxides' values were calculated beforehand in the DFT code, with the same PAW files. A threshold shift is the vacuum step of a blank, which is the same stack with a layer of HfO₂, less this stack's. The blank's layer has as many cations as this one. What HSE06 adds to the blank is taken from a blank with eight. No cell was tested for whether bonds still join the silica to the hafnia.", "check_against_measurements": "At this dose the method failed its check. With La, Al and Y, mean shifts from the blank were 0.165 V off, where predicting no shift gives 0.166, though the three came out in the measured order. From the stack with no layer, which wasn't the check's zero, they were 0.05 V off. The measured values were interpolated or scaled from other doses, and the other elements and quantities are unchecked at this one. No measured shift was compared for Li. No measured shift was compared for Sn.", "limits": "There is no silicon channel, gate metal or fixed charge, and the layer was put at the interface by hand. The potentials have no explicit long-range electrostatics. PET-MAD's energies favour large dipoles more than r²SCAN's do, so it probably exaggerates differences between layers. The slab's free faces can set its gap. The melt's height is fixed by an assumed volume for each oxide, which the added thickness mostly repeats.", "note": "This is one small glass. Its step scatters from glass to glass by 0.6 to 1.2 V, depending on the layer, so only the mean of many is a prediction. A state's shares are as the DFT code divides it among the atoms, and another division would give other shares.", "zero_of_the_shifts": "The blank only adds HfO₂ to HfO₂, which should shift nothing, yet its vacuum step lies 0.21 ± 0.05 V from that of the stack with no layer, for an unknown cause. So the zero of these shifts is unsure by about that much, and those from the blank were mostly more negative than the measured ones.", "threshold_shift_of_all_cells_V": {"mean": -0.306, "standard_error": 0.077, "cells": 124, "mean_from_the_stack_with_no_layer": -0.094}, "r2SCAN": {"vacuum_step_hafnia_less_silica_eV": 0.536, "slab_gap_eV": 1.616, "highest_filled_state_shares": {"O": 0.95, "Si": 0.0, "Hf": 0.05, "Li": 0.0, "Sn": 0.0}, "lowest_empty_state_shares": {"O": 0.52, "Si": 0.05, "Hf": 0.03, "Li": 0.01, "Sn": 0.4}, "threshold_shift_V": -2.421, "largest_force_left_eV_per_angstrom": 0.114, "dopants": {"Li": {"effective_coordination_number": 3.36, "oxygen_bond_angstrom": 2.043, "share_of_its_oxygens_on_Si": 0.43, "share_of_its_oxygens_on_Hf": 0.57}, "Sn": {"effective_coordination_number": 4.79, "oxygen_bond_angstrom": 2.016, "share_of_its_oxygens_on_Si": 0.5, "share_of_its_oxygens_on_Hf": 0.6}}, "Si_O_Si_bridges": 42, "oxygens_on_one_Si": 12, "O_O_bonds": 0}, "structure_from_the_learned_potentials": {"cell_angstrom": [10.5, 10.5, 28.0], "elements": "O O Si O Si Si Si O O O O Si O O O O O O O Si O Si O Si O Si Si O O Si O Si O O O O O Si O O Si O Si Si O O Si O O O O Si Si O O O Si O Si O O O O O O O O Si O Si Si O Hf O O Hf O Hf O O Hf O Hf O O O O O Hf Hf O O Hf O O O O Hf O O Hf O O O O O O O Hf Hf O O O O Hf O Hf O Hf Hf O O Hf Hf Hf O O Hf O O Hf O Hf O O O O Hf O Hf O O O O Li O Sn O Sn O O Li O", "tags": "011100011011011010010101011011011011110001000101111110110001100010011101221111111222212112211211212112111122122121222221122211212222211122112121111111111", "positions_angstrom": [[1.367, 3.552, 9.118], [1.023, 5.155, 11.245], [6.975, 4.739, 9.592], [4.197, 4.708, 13.811], [2.68, 0.043, 7.323], [1.785, 3.06, 7.621], [7.221, 2.867, 6.006], [3.551, 0.61, 11.53], [9.184, 9.863, 11.0], [1.906, 1.447, 7.554], [7.018, 8.32, 11.214], [2.922, 9.625, 11.943], [5.672, 4.278, 8.71], [5.343, 7.283, 15.05], [5.028, 6.978, 12.441], [3.459, 10.0, 8.669], [3.556, 2.073, 13.684], [0.466, 3.497, 6.696], [2.461, 7.602, 8.648], [3.488, 2.132, 12.088], [6.526, 1.433, 5.605], [10.121, 5.309, 14.863], [8.234, 2.994, 7.359], [7.63, 9.696, 10.648], [9.153, 5.465, 6.629], [6.358, 7.869, 12.65], [8.955, 2.639, 14.43], [6.089, 9.77, 6.839], [6.835, 0.428, 11.437], [6.748, 0.169, 13.088], [8.081, 5.749, 8.947], [0.073, 9.043, 10.943], [10.142, 2.888, 10.877], [5.876, 3.805, 6.219], [10.365, 9.168, 15.322], [10.274, 7.475, 11.288], [6.327, 5.528, 10.821], [1.072, 3.616, 10.693], [10.291, 7.312, 7.942], [7.688, 7.738, 7.417], [4.943, 3.433, 7.53], [8.256, 10.185, 13.445], [8.811, 6.591, 7.75], [9.366, 3.856, 6.476], [3.839, 0.305, 6.175], [3.586, 8.61, 10.811], [5.399, 0.698, 6.571], [2.134, 2.833, 11.59], [9.004, 5.083, 11.782], [7.516, 7.267, 13.595], [3.2, 9.233, 13.455], [10.332, 6.02, 11.973], [8.797, 3.488, 11.509], [5.242, 8.067, 8.629], [7.615, 3.387, 10.345], [9.929, 0.587, 17.81], [3.756, 8.474, 9.2], [8.5, 3.417, 5.087], [6.584, 8.789, 8.007], [4.707, 3.104, 11.478], [0.036, 6.211, 13.572], [1.533, 9.385, 7.026], [3.312, 3.668, 7.32], [7.314, 9.8, 9.055], [4.817, 2.942, 15.838], [0.505, 9.265, 9.419], [5.182, 1.82, 7.762], [9.116, 10.104, 14.837], [8.425, 2.666, 12.844], [4.745, 1.74, 14.744], [1.046, 8.33, 8.205], [1.278, 9.65, 11.819], [8.39, 9.666, 21.379], [4.892, 0.602, 22.906], [1.047, 2.39, 18.761], [7.255, 7.108, 15.615], [8.726, 5.7, 15.59], [4.76, 2.585, 17.852], [5.042, 9.746, 19.377], [1.819, 2.33, 16.315], [9.6, 2.339, 18.956], [10.138, 5.534, 21.097], [1.386, 4.415, 21.383], [3.14, 0.278, 21.094], [3.138, 5.525, 21.088], [2.91, 7.108, 15.364], [10.14, 0.283, 21.086], [8.446, 4.067, 19.176], [1.62, 0.784, 17.558], [6.64, 7.001, 22.479], [1.388, 0.6, 22.907], [0.75, 5.596, 16.011], [4.084, 8.942, 15.254], [1.386, 3.042, 22.857], [3.55, 1.039, 18.115], [9.532, 1.192, 14.917], [4.885, 3.044, 22.861], [7.702, 4.046, 17.143], [3.138, 3.0, 20.901], [6.092, 1.46, 13.779], [6.269, 8.262, 18.808], [8.387, 5.854, 22.913], [2.425, 7.244, 18.074], [7.777, 3.13, 15.371], [10.358, 7.76, 17.735], [1.613, 9.857, 19.158], [10.139, 8.257, 20.9], [6.639, 8.255, 20.896], [9.085, 9.24, 17.607], [10.14, 7.004, 22.485], [4.889, 5.852, 22.902], [4.691, 4.135, 19.155], [10.14, 3.007, 20.899], [1.442, 4.908, 19.159], [3.14, 6.999, 22.476], [3.139, 8.251, 20.892], [10.141, 1.75, 22.481], [6.641, 0.282, 21.089], [6.64, 1.748, 22.484], [3.351, 8.988, 18.591], [8.045, 9.508, 19.222], [8.39, 0.6, 22.907], [1.389, 9.665, 21.378], [3.14, 1.748, 22.485], [1.224, 3.905, 17.279], [6.712, 2.471, 17.828], [8.389, 8.296, 22.852], [3.35, 5.66, 18.92], [4.888, 8.293, 22.85], [8.391, 3.042, 22.854], [4.889, 4.41, 21.382], [6.64, 5.53, 21.091], [8.39, 4.417, 21.384], [6.237, 5.396, 16.462], [9.732, 3.429, 17.215], [7.968, 9.459, 15.866], [1.392, 8.294, 22.851], [4.891, 9.664, 21.378], [4.814, 6.98, 19.213], [4.337, 5.555, 15.555], [1.391, 5.853, 22.908], [7.661, 7.559, 17.54], [6.634, 3.003, 20.903], [10.168, 3.75, 14.412], [0.084, 6.828, 19.42], [2.38, 9.45, 16.6], [4.991, 5.042, 12.113], [3.216, 4.726, 17.069], [1.284, 7.676, 16.379], [4.91, 8.652, 17.178], [5.846, 9.322, 13.331], [6.139, 2.037, 10.603], [4.55, 0.357, 15.495]]}, "structure_after_r2SCAN": {"cell_angstrom": [10.5, 10.5, 28.0], "elements": "O O Si O Si Si Si O O O O Si O O O O O O O Si O Si O Si O Si Si O O Si O Si O O O O O Si O O Si O Si Si O O Si O O O O Si Si O O O Si O Si O O O O O O O O Si O Si Si O Hf O O Hf O Hf O O Hf O Hf O O O O O Hf Hf O O Hf O O O O Hf O O Hf O O O O O O O Hf Hf O O O O Hf O Hf O Hf Hf O O Hf Hf Hf O O Hf O O Hf O Hf O O O O Hf O Hf O O O O Li O Sn O Sn O O Li O", "tags": "011100011011011010010101011011011011110001000101111110110001100010011101221111111222212112211211212112111122122121222221122211212222211122112121111111111", "positions_angstrom": [[1.367, 3.552, 9.118], [0.955, 5.215, 11.227], [6.928, 4.801, 9.624], [3.988, 4.921, 13.792], [2.68, 0.043, 7.323], [1.785, 3.06, 7.621], [7.221, 2.867, 6.006], [3.54, 0.691, 11.504], [9.194, 9.943, 10.983], [1.906, 1.447, 7.554], [7.041, 8.394, 11.25], [2.934, 9.698, 11.945], [5.672, 4.278, 8.71], [5.202, 7.448, 15.129], [5.036, 7.09, 12.475], [3.459, 10.0, 8.669], [3.465, 2.155, 13.671], [0.466, 3.497, 6.696], [2.461, 7.602, 8.648], [3.422, 2.207, 12.083], [6.526, 1.433, 5.605], [10.01, 5.438, 14.91], [8.234, 2.994, 7.359], [7.631, 9.767, 10.66], [9.153, 5.465, 6.629], [6.35, 7.995, 12.692], [8.928, 2.72, 14.504], [6.089, 9.77, 6.839], [6.849, 0.517, 11.426], [6.726, 0.292, 13.094], [8.081, 5.749, 8.947], [0.074, 9.106, 10.955], [10.06, 2.989, 10.858], [5.876, 3.805, 6.219], [10.374, 9.188, 15.125], [10.255, 7.546, 11.308], [6.193, 5.635, 10.769], [1.011, 3.67, 10.687], [10.291, 7.312, 7.942], [7.688, 7.738, 7.417], [4.943, 3.433, 7.53], [8.231, 10.329, 13.471], [8.811, 6.591, 7.75], [9.366, 3.856, 6.476], [3.839, 0.305, 6.175], [3.585, 8.658, 10.807], [5.399, 0.698, 6.571], [2.052, 2.866, 11.576], [8.944, 5.182, 11.806], [7.454, 7.394, 13.685], [3.206, 9.336, 13.461], [10.291, 6.094, 11.998], [8.746, 3.583, 11.565], [5.242, 8.067, 8.629], [7.541, 3.477, 10.424], [9.763, 0.768, 17.905], [3.756, 8.474, 9.2], [8.5, 3.417, 5.087], [6.584, 8.789, 8.007], [4.625, 3.218, 11.497], [-0.023, 6.281, 13.594], [1.533, 9.385, 7.026], [3.312, 3.668, 7.32], [7.314, 9.8, 9.055], [4.676, 3.145, 15.747], [0.505, 9.265, 9.419], [5.182, 1.82, 7.762], [9.132, 10.202, 14.842], [8.403, 2.766, 12.904], [4.67, 1.88, 14.732], [1.046, 8.33, 8.205], [1.291, 9.72, 11.796], [8.151, 9.84, 21.489], [4.653, 0.775, 23.016], [0.886, 2.584, 18.869], [7.114, 7.199, 15.693], [8.596, 5.808, 15.601], [4.422, 2.91, 17.809], [4.802, 9.906, 19.478], [1.72, 2.549, 16.438], [9.449, 2.503, 19.081], [9.898, 5.708, 21.208], [1.146, 4.588, 21.493], [2.901, 0.452, 21.205], [2.899, 5.699, 21.198], [2.746, 7.267, 15.432], [9.901, 0.457, 21.197], [8.224, 4.162, 19.222], [1.487, 0.991, 17.677], [6.4, 7.175, 22.59], [1.148, 0.774, 23.018], [0.603, 5.772, 16.077], [3.928, 9.104, 15.369], [1.146, 3.216, 22.967], [3.397, 1.28, 18.19], [9.584, 1.287, 14.924], [4.645, 3.217, 22.971], [7.521, 4.123, 17.183], [2.898, 3.173, 21.011], [6.007, 1.581, 13.735], [6.058, 8.462, 18.917], [8.147, 6.027, 23.024], [2.211, 7.393, 18.096], [7.712, 3.138, 15.436], [10.16, 7.964, 17.763], [1.429, 10.045, 19.238], [9.899, 8.43, 21.01], [6.399, 8.429, 21.006], [8.886, 9.445, 17.751], [9.9, 7.178, 22.595], [4.65, 6.026, 23.012], [4.454, 4.334, 19.275], [9.901, 3.181, 21.01], [1.214, 5.114, 19.226], [2.9, 7.172, 22.586], [2.9, 8.425, 21.002], [9.901, 1.924, 22.591], [6.401, 0.456, 21.199], [6.4, 1.922, 22.595], [3.14, 9.111, 18.691], [7.806, 9.7, 19.327], [8.151, 0.774, 23.017], [1.15, 9.839, 21.488], [2.9, 1.922, 22.595], [1.029, 4.101, 17.376], [6.361, 2.708, 17.832], [8.149, 8.469, 22.963], [3.136, 5.845, 19.041], [4.649, 8.467, 22.96], [8.152, 3.216, 22.965], [4.649, 4.584, 21.492], [6.4, 5.704, 21.201], [8.15, 4.591, 21.495], [6.094, 5.504, 16.451], [9.576, 3.575, 17.302], [8.001, 9.67, 15.92], [1.152, 8.468, 22.961], [4.651, 9.838, 21.489], [4.566, 7.198, 19.288], [4.165, 5.716, 15.575], [1.152, 6.026, 23.019], [7.429, 7.792, 17.578], [6.395, 3.177, 21.014], [10.098, 3.872, 14.504], [-0.119, 6.975, 19.488], [2.208, 9.649, 16.663], [4.906, 5.169, 12.142], [3.131, 4.852, 17.162], [1.089, 7.879, 16.395], [4.715, 8.845, 17.265], [5.83, 9.454, 13.303], [6.098, 2.153, 10.773], [4.473, 0.51, 15.51]]}, "run_times": ["melt and quench of 2 cells with the learned potential PET-MAD, 64 runs (153 atoms): 2,410 to 6,810 s each on 4 vCPUs (AMD EPYC, Intel Xeon).", "r²SCAN relaxation, 128 runs (153 atoms): 100 to 807 s each on 16 vCPUs (AMD EPYC, Intel Xeon).", "HSE06 single point, 4 runs (153 atoms): 536 to 932 s each on 16 vCPUs (AMD EPYC, Intel Xeon)."]}